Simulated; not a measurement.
{"formula": "CsLiRhF6", "space_group": "P312", "property": "refractive index and optical absorption", "method": {"name": "r²SCAN by independent particles, moved to HSE06's gap, without excitons, local fields, phonons or spin–orbit coupling", "program": "dft", "known_error": "We have no test on magnets, and in our tests on 54 other crystals with direct gaps over 1.2 eV, it missed the refractive index measured below the gap by 3% on average."}, "notes": ["The onsets share the error of HSE06's gap. In our one test on a magnet of a 4d or 5d metal HSE06's gap was about 2 eV wider than the measured one, and in 44 magnetic insulators of 3d metals it missed by 0.7 eV on average.", "The remaining notes are on the crystal's structure and ground state.", "r²SCAN can choose the wrong magnetic order, or give one to a crystal that really has none."], "caution": "Some of these results are doubtful; see the notes after them.", "structure": {"cell": {"a": 5.243, "c": 6.625}, "sites": [["Cs", "1a", 0, 0, 0], ["Li", "1d", "1/3", "2/3", 0.5], ["Rh", "1f", "2/3", "1/3", 0.5], ["F", "6l", 0.3777, 0.0184, 0.6633]], "relaxed_in": "r²SCAN", "starting_structure": "a calculated one from the Alexandria database"}, "values": {"refractive_index_at_long_wavelengths": 1.56, "electronic_permittivity": 2.42, "refractive_index_at_589_nm": 1.6, "refractive_index_at_589_nm_by_polarisation": {"across c": 1.62, "along c": 1.57}, "birefringence_at_long_wavelengths": 0.049, "birefringence_at_589_nm": 0.086, "abbe_number": null, "onset_of_direct_absorption_at_1_per_μm_eV": 2.39, "onset_above_band_gap_eV": 0.03, "onset_of_direct_absorption_at_10_per_μm_eV": 5.17, "direct_absorption_at_589_nm_per_μm": 0, "efficiency_of_an_ideal_solar_cell_0.5_μm_thick_by_direct_absorption_percent": 5.0}, "ground_state": {"method": "r²SCAN", "program": "dft", "energy_above_hull_meV_per_atom": 31, "magnetic_order": "ferromagnetic", "kind_of_order_is_decided_in_this_method": false}, "notes_on_the_results": {"notes": ["Every transition is moved up by 1.82 eV, which makes the least direct gap 2.35 eV, as in HSE06. That is also its band gap.", "The transition across r²SCAN's least direct gap, at M, is forbidden or nearly so: its Kane energy 2|p|²/m is under 0.01 eV. No transition at that point up to 3.0 eV higher has a mean Kane energy of 1 eV.", "The polarisations' onsets lie close together: their spread, from where one reaches 1 per μm to where all do, is 0.04 eV.", "Up to 9 eV, the mean ε₂, smoothed by 0.1 eV, has peaks of 0.45 at 2.5 eV, 1.8 at 5.5 eV, 0.23 at 6.5 eV and 3.5 at 8.1 eV.", "The mean index doesn't rise from 656 nm to 486, where it is 1.59 and 1.39, so it has no Abbe number.", "Sunlight (AM1.5G) offers 8.1 mA/cm² above the band gap of 2.35 eV, of which a film 500 nm thick on a mirror, with no reflection at its front, absorbs 2.7. With only the radiative loss of a perfect absorber with that gap, a film's efficiency would be 5.0%. That is as uncertain as the absorption near the edge.", "The shift exceeds the gap that it corrects, so the strength of the absorption near the edge is uncertain. Where that absorption is strong, the index is uncertain too, even at long wavelengths. In a magnet one shift for all transitions is crude, and those within an ion's own shell, which colour many such crystals, are missing. Its magnetic order, with its orbitals, has less symmetry than the given structure, and so adds to any difference between polarisations. Domains, or warmth, would average that part out.", "The order of its spins splits polarisations that the given structure makes alike, so the spread of the onsets is unsure, and the birefringence may owe something to that order.", "The remaining notes are on the crystal's structure and ground state.", "The magnetic order is undecided, since the lowest states are too close to rank with confidence.", "A distortion to a lower symmetry strains the crystal by up to 1.8% and shifts atoms by up to 0.06 Å, which is averaged out in the structure that is given.", "Without a U, the gap in r²SCAN of a compound with moments on an open d shell can be several times too narrow.", "The ground state leaves out spin–orbit coupling, which is strong on Rh, and can change or remove the moments, and with them the order and any gap."]}, "run_times": {"this_property": ["HSE06 single point with band energies (9 atoms, 48 k-points, bands at 3 k-points, spin-polarised): 40 s on 16 vCPUs (Intel Xeon).", "r²SCAN single point with independent-particle optics (9 atoms, 240 k-points, 120-point k-mesh for the optics, 74 bands, k·p interpolation between the k-points, spin-polarised): 18 s on 16 vCPUs (AMD EPYC).", "r²SCAN single point with independent-particle optics (9 atoms, 240 k-points, 1 k-point for the optics, 18 empty bands, spin-polarised): 22 s on 16 vCPUs (AMD EPYC).", "Together these used 21 vCPU-minutes."]}}